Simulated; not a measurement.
{"reaction": "Ga(dmamp)3 → Ga(dmamp)2 + dmamp", "what": "Loss of dmamp from tris(1-dimethylamino-2-methyl-2-propoxo)gallium as a radical, in the gas", "ligands": {"dmamp": "1-dimethylamino-2-methyl-2-propoxo"}, "about": "Each species is calculated as one uncharged molecule in vacuum, in its lowest form found, whatever its form in a real solid, liquid or vapour. Molecules are chosen to fill series, and some have never been made.", "series": ["Loss of dmamp from M(dmamp)3 as a radical, in the gas", "Loss of X from GaX3 as a radical, in the gas"], "method": {"program": "The DFT code, in Gaussian basis sets, with all electrons and scalar relativity (X2C).", "structures": "Shapes, conformers and spins were searched with the learned potential OrbMol-v2. The lowest few of each spin were then relaxed in PBE0-D3(BJ), which also gave the harmonic vibrations. That used x2c-TZVPPall on C and H, and the energies' basis on other atoms.", "energies": "Single points on those structures, each with a search for lower electronic states, in x2c-TZVPPall (quadruple zeta from K on) with added diffuse functions, and with no counterpoise correction. Open shells are unrestricted, and so is a singlet where that lowers it. Each species has the spin that is lowest in ωB97M-V, which is the main method. ωB97M(2) is a double hybrid.", "thermal_terms": "An ideal gas at 1 bar, of rigid rotors with PBE0-D3(BJ)'s unscaled harmonic vibrations. The entropy of modes under about 100 cm⁻¹ is damped by Grimme's formula. Only one conformer counts, so entropies and free energies of floppy molecules are rough. All the methods share these terms, and the spin–orbit shift.", "charges_and_bond_orders": "Intrinsic charges and spin populations come from the DFT code's own form of intrinsic atomic orbitals, and bond orders are Wiberg–Mayer indices in similar orbitals.", "spin_orbit_coupling": "Only degenerate radicals' first-order lowering is counted, from their PBE0 orbitals, or for a free atom from the DFT code's built-in PBE atom."}, "check_against_measurements": "This reaction counts as unchecked, as the check had too few cases like it. On 36 measured main-group bond enthalpies (nearly all to H, halogens or alkyls, and none of them to Ga or In), ωB97M-V is off by a mean of 10 kJ/mol (3.1%), and passes the marks that were set beforehand.", "check_of_the_search": "Of 139 random reactions that were searched again, with 2.5 times the effort and other random starts, 0 of 263 species and 2 of 32 saddles came out over 4 kJ/mol lower. The largest fall in a barrier was 41 kJ/mol (13%). The reaction enthalpies moved by a mean of 0.1 kJ/mol (0.04%). That leaves out 1 whose repeat hadn't ended.", "products_less_reactants": {"enthalpy_at_298_K_kJ_per_mol": {"ωB97M-V": 402.7, "PBE0-D3(BJ)": 366.0, "r²SCAN-D4": 344.5, "ωB97M(2)": 403.5}, "agreement": "The 4 values agree on its sign. They span 59 kJ/mol, or 15% of ωB97M-V's.", "its_parts_kJ_per_mol": {"ωB97M-V electronic energy": 415.2, "spin–orbit shift": 0.0, "PBE0-D3(BJ) zero-point energy": -14.7, "heating to 298 K": 2.2}, "PBE0-D3(BJ)_entropy_at_298_K_J_per_mol_K": 243, "ωB97M-V_Gibbs_energy_at_1_bar_kJ_per_mol": {"298 K": 330, "500 K": 280, "700 K": 229}, "D3(BJ)_dispersion's_part_of_PBE0's_value_kJ_per_mol": 41.6}, "the_broken_bond_in_PBE0-D3(BJ)": {"ligand": "dmamp", "binds": "by 1 of its 2 possible donor atoms", "distances_Å": {"Ga–O": 1.821, "Ga–N": 4.373}, "sum_of_those_bonds'_orders": 0.71, "relaxed_force_constant_N_per_m": 276, "ligand's_intrinsic_charge_e": -0.48, "ligand's_Bader_charge_e": -0.7, "electronic_energy_to_part_the_unrelaxed_fragments_kJ_per_mol": 413, "their_relaxation_afterwards_kJ_per_mol": {"the rest": -15, "the ligand": -20}}, "ceilings_on_the_rate": {"method": "A rough ceiling, as no path was searched: the equilibrium constant, times the rate at which the two products would rejoin if every collision of hard spheres 5 Å across did so, and at most kT/h. A barrier to rejoining, a change of spin or the need to line up makes the real rate lower, perhaps by powers of ten. It's the forward rate alone, in the high-pressure limit, so a small molecule at a reactor's pressure can be far slower, and a surface far faster. The rates aren't checked against measurements, and an error of 10 kJ/mol changes one 8-fold at 300 °C. The methods share their entropies, whose error can be tenfold too, and isn't in the spread.", "200 °C": {"log10_of_the_rate_per_s": {"ωB97M-V": -22.0, "PBE0-D3(BJ)": -17.9, "r²SCAN-D4": -15.6, "ωB97M(2)": -22.1}, "spread_across_methods_in_powers_of_ten": 6.5, "in_ωB97M-V": {"set_by": "the products' parting", "ΔH_kJ_per_mol": 402, "log10_of_the_prefactor_of_exp(−ΔH/RT)_per_s": 22.4}}, "300 °C": {"log10_of_the_rate_per_s": {"ωB97M-V": -14.2, "PBE0-D3(BJ)": -10.9, "r²SCAN-D4": -8.9, "ωB97M(2)": -14.3}, "spread_across_methods_in_powers_of_ten": 5.4, "in_ωB97M-V": {"set_by": "the products' parting", "ΔH_kJ_per_mol": 401, "log10_of_the_prefactor_of_exp(−ΔH/RT)_per_s": 22.3}}, "400 °C": {"log10_of_the_rate_per_s": {"ωB97M-V": -8.8, "PBE0-D3(BJ)": -5.9, "r²SCAN-D4": -4.2, "ωB97M(2)": -8.8}, "spread_across_methods_in_powers_of_ten": 4.6, "in_ωB97M-V": {"set_by": "the products' parting", "ΔH_kJ_per_mol": 400, "log10_of_the_prefactor_of_exp(−ΔH/RT)_per_s": 22.3}}}, "species": [{"species": "Ga(dmamp)3", "name": "tris(1-dimethylamino-2-methyl-2-propoxo)gallium", "formula": "C18H42GaN3O3", "spin": "singlet", "starts_relaxed": {"by the learned potential": 68, "by DFT, until clearly higher": 4}, "in_PBE0-D3(BJ)": {"bonds_to_the_centre": [{"ligand": "dmamp", "count": 1, "binds": "by 2 of its 2 possible donor atoms", "distances_Å": {"Ga–O": 1.842, "Ga–N": 2.236}, "sum_of_those_bonds'_orders": 0.98, "ligand's_intrinsic_charge_e": -0.28}, {"ligand": "dmamp", "count": 1, "binds": "by 2 of its 2 possible donor atoms", "distances_Å": {"Ga–O": 1.84, "Ga–N": 2.222}, "sum_of_those_bonds'_orders": 1.01, "ligand's_intrinsic_charge_e": -0.28}, {"ligand": "dmamp", "count": 1, "binds": "by 1 of its 2 possible donor atoms", "distances_Å": {"Ga–O": 1.821, "Ga–N": 4.373}, "sum_of_those_bonds'_orders": 0.71, "relaxed_force_constant_N_per_m": 276, "ligand's_intrinsic_charge_e": -0.48}], "angles_degrees": {"N–Ga–N": [159], "N–Ga–O": [81, 83, 88, 89, 97, 103], "O–Ga–O": [112, 121, 127]}, "centre's_charge_e": {"intrinsic": 1.04, "Bader": 1.92}, "dipole_moment_D": 1.08, "highest_filled_level_eV": -5.83, "orbital_gap_eV": 5.6, "zero_point_energy_kJ_per_mol": 1581.1, "entropy_at_298_K_J_per_mol_K": 794, "strongest_harmonic_infrared_bands_[cm⁻¹,km/mol]": [[1016, 153], [1186, 162], [2931, 214], [3013, 270], [3123, 145]], "atoms_Å": "Ga 0.000 0.000 0.000; O 0.452 1.304 1.220; C 1.621 2.048 1.070; C 2.436 1.960 2.359; C 1.260 3.515 0.837; C 2.498 1.457 -0.062; N 1.716 0.863 -1.146; C 2.479 -0.160 -1.855; C 1.270 1.863 -2.113; H 1.866 2.388 3.185; H 3.382 2.502 2.276; H 2.652 0.918 2.598; H 0.591 3.639 -0.014; H 0.738 3.894 1.718; H 2.148 4.130 0.673; H 3.095 0.651 0.366; H 3.196 2.209 -0.452; H 3.364 0.273 -2.339; H 1.842 -0.610 -2.617; H 2.781 -0.938 -1.163; H 0.689 1.373 -2.889; H 0.630 2.597 -1.636; H 2.135 2.376 -2.554; O -1.039 0.208 -1.504; C -2.326 0.730 -1.379; C -2.373 2.147 -1.950; C -3.301 -0.129 -2.182; C -2.710 0.830 0.118; N -2.002 -0.142 0.953; C -2.101 0.261 2.353; C -2.540 -1.490 0.782; H -2.107 2.131 -3.008; H -1.667 2.792 -1.424; H -3.371 2.585 -1.854; H -4.318 0.266 -2.124; H -3.315 -1.163 -1.843; H -2.992 -0.129 -3.228; H -2.412 1.815 0.485; H -3.795 0.735 0.257; H -3.152 0.322 2.664; H -1.594 -0.469 2.980; H -1.615 1.225 2.484; H -2.396 -1.812 -0.244; H -3.610 -1.511 1.025; H -2.002 -2.191 1.416; O 0.655 -1.692 0.160; C 1.240 -2.383 1.232; C 2.755 -2.194 1.233; C 0.686 -1.946 2.582; C 0.976 -3.884 1.037; N -0.427 -4.246 0.956; C -0.712 -5.500 1.612; C -0.900 -4.265 -0.411; H 3.009 -1.150 1.419; H 3.178 -2.492 0.272; H 3.229 -2.794 2.013; H 1.247 -2.404 3.400; H 0.752 -0.861 2.687; H -0.354 -2.258 2.676; H 1.519 -4.219 0.138; H 1.423 -4.407 1.887; H -0.193 -6.358 1.148; H -0.418 -5.452 2.662; H -1.785 -5.700 1.570; H -1.983 -4.413 -0.429; H -0.438 -5.080 -0.996; H -0.661 -3.318 -0.890"}}, {"species": "Ga(dmamp)2", "name": "bis(1-dimethylamino-2-methyl-2-propoxo)gallium", "formula": "C12H28GaN2O2", "spin": "doublet", "⟨S²⟩_in_ωB97M-V": 0.752, "starts_relaxed": {"by the learned potential": 32, "by DFT, until clearly higher": 3}, "in_PBE0-D3(BJ)": {"bonds_to_the_centre": [{"ligand": "dmamp", "count": 2, "binds": "by 2 of its 2 possible donor atoms", "distances_Å": {"Ga–O": 1.864, "Ga–N": 2.292}, "sum_of_those_bonds'_orders": 1.03, "ligand's_intrinsic_charge_e": -0.29}], "angles_degrees": {"N–Ga–N": [171], "N–Ga–O": [83, 84, 91, 92], "O–Ga–O": [112]}, "centre's_charge_e": {"intrinsic": 0.57, "Bader": 1.23}, "centre's_intrinsic_spin_population": 0.73, "dipole_moment_D": 0.88, "highest_filled_level_eV": -4.2, "orbital_gap_eV": 2.94, "zero_point_energy_kJ_per_mol": 1052.3, "entropy_at_298_K_J_per_mol_K": 626, "strongest_harmonic_infrared_bands_[cm⁻¹,km/mol]": [[971, 101], [1239, 135], [3003, 182], [3011, 144], [3134, 115]], "atoms_Å": "Ga 0.000 0.000 0.000; O -0.610 1.760 0.060; C -1.151 2.184 1.273; C -2.067 3.375 1.011; C -0.031 2.612 2.224; C -2.029 1.056 1.851; N -1.380 -0.258 1.811; C -0.668 -0.578 3.044; C -2.340 -1.316 1.520; H -2.843 3.102 0.294; H -2.542 3.730 1.929; H -1.484 4.194 0.587; H 0.460 3.496 1.812; H 0.724 1.830 2.308; H -0.410 2.864 3.219; H -2.363 1.289 2.870; H -2.915 0.998 1.216; H -0.106 -1.501 2.906; H -1.376 -0.701 3.875; H 0.042 0.204 3.287; H -2.818 -1.127 0.559; H -3.109 -1.384 2.300; H -1.817 -2.271 1.458; O 1.502 -0.244 1.079; C 2.747 -0.282 0.459; C 3.129 -1.730 0.141; C 3.785 0.292 1.421; C 2.737 0.639 -0.781; N 1.538 0.504 -1.610; C 1.650 -0.551 -2.610; C 1.207 1.762 -2.273; H 3.283 -2.267 1.078; H 2.324 -2.241 -0.388; H 4.045 -1.799 -0.451; H 3.511 1.310 1.703; H 4.785 0.305 0.978; H 3.816 -0.316 2.325; H 2.737 1.664 -0.405; H 3.643 0.503 -1.386; H 0.707 -0.637 -3.149; H 2.451 -0.323 -3.326; H 1.861 -1.507 -2.142; H 0.287 1.636 -2.844; H 2.010 2.069 -2.956; H 1.030 2.530 -1.524"}}, {"species": "dmamp", "name": "1-dimethylamino-2-methyl-2-propoxyl radical", "formula": "C6H14NO", "smiles": "CN(C)CC(C)(C)[O]", "spin": "doublet", "⟨S²⟩_in_ωB97M-V": 0.758}], "run_times": ["search over shapes, conformers and spins, with the learned potential OrbMol-v2, 3 runs (22 to 67 atoms): 70 to 2,201 s each on 4 vCPUs (AMD EPYC).", "PBE0-D3(BJ) relaxations and vibrations, in the DFT code (67 atoms): 2,298 s on 32 vCPUs (AMD EPYC).", "single points in four functionals, with PBE0's charges and bond orders, in the DFT code (67 atoms): 673 s on 32 vCPUs (AMD EPYC).", "PBE0-D3(BJ) relaxations and vibrations, in the DFT code (45 atoms): 4,272 s on 16 vCPUs (AMD EPYC).", "single points in four functionals, with PBE0's charges and bond orders, in the DFT code (45 atoms): 411 s on 16 vCPUs (AMD EPYC).", "PBE0-D3(BJ) relaxations and vibrations, in the DFT code (22 atoms): 129 s on 8 vCPUs (AMD EPYC).", "single points in four functionals, with PBE0's charges and bond orders, in the DFT code (22 atoms): 93 s on 8 vCPUs (AMD EPYC).", "PBE0-D3(BJ) single points of the two unrelaxed fragments, in the DFT code (45 atoms): 37 s on 16 vCPUs (AMD EPYC)."]}